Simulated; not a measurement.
{"material": "amorphous SiO₂/largely crystalline HfO₂ with an oxide layer of 75% Ga and 25% Y", "family": "dipole layers between amorphous silica and largely crystalline hafnia", "design": {"dopant": "Ga", "codopant": "Y", "share": 25}, "added_cations_1e14_per_cm2": {"Ga": 5.44, "Y": 1.81}, "method": "Learned potentials made this structure. NEP89 quenched the two films, and PET-MAD relaxed them, and then, with every mass set to 25 u, melted the middle of the stack at 5000 K, held it at 3200 K for 4.5 ps, cooled it to 1400 K in 9 ps and then to 100 K, and relaxed it. r²SCAN at 500 eV (PAW, Γ point, dipole correction) then relaxed it for up to 12 steps, towards 0.12 eV/Å. Atoms tagged 0 stayed where the potentials put them, and those tagged 2 moved as one body. The undoped stacks' and crystalline oxides' values were calculated beforehand in the DFT code, with the same PAW files. A threshold shift is the vacuum step of a blank, which is the same stack with a layer of HfO₂, less this stack's.", "check_against_measurements": "This method missed its check: for six elements, differences between mean shifts were 0.32 V off, where 0.25 was allowed and predicting no change gives 0.44. That supports a large change's direction, and not its size. The other quantities are unchecked. No measured shift was compared for Ga. Measured with Y alone, in other stacks: −0.14 V for 0.1 nm of its oxide, and −0.22 V for 0.7 nm (Zheng et al., IEEE Transactions on Electron Devices, 2022).", "limits": "There is no silicon channel, gate metal or fixed charge, and the layer was put at the interface by hand. The potentials have no explicit long-range electrostatics. PET-MAD's energies favour large dipoles more than r²SCAN's do, so it probably exaggerates differences between layers. The slab's free faces can set its gap. The melt's height is fixed by an assumed volume for each oxide, which the added thickness mostly repeats.", "note": "This is one small glass. Its step scatters from glass to glass by 0.6 to 1.2 V, depending on the layer, so only the mean of many is a prediction. A state's shares are as the DFT code divides it among the atoms, and another division would give other shares.", "zero_of_the_shifts": "The blank only adds HfO₂ to HfO₂, which should shift nothing, yet its vacuum step lies 0.26 ± 0.05 V from that of the stack with no layer, for an unknown cause. So the zero of these shifts is unsure by about that much, and those from the blank were mostly more negative than the measured ones. This layer's mean shift is negative from the blank and positive from the stack with no layer, so the calculation doesn't show which way it moves a threshold.", "threshold_shift_of_all_cells_V": {"mean": -0.03, "standard_error": 0.063, "cells": 128, "mean_from_the_stack_with_no_layer": 0.234}, "r2SCAN": {"vacuum_step_hafnia_less_silica_eV": -2.105, "slab_gap_eV": 4.123, "highest_filled_state_shares": {"O": 0.95, "Si": 0.03, "Hf": 0.0, "Ga": 0.0, "Y": 0.02}, "lowest_empty_state_shares": {"O": 0.4, "Si": 0.0, "Hf": 0.6, "Ga": 0.0, "Y": 0.0}, "threshold_shift_V": 1.139, "largest_force_left_eV_per_angstrom": 0.025, "dopants": {"Ga": {"effective_coordination_number": 4.32, "oxygen_bond_angstrom": 1.876, "share_of_its_oxygens_on_Si": 0.55, "share_of_its_oxygens_on_Hf": 0.41}, "Y": {"effective_coordination_number": 5.25, "oxygen_bond_angstrom": 2.265, "share_of_its_oxygens_on_Si": 0.54, "share_of_its_oxygens_on_Hf": 0.46}}, "Si_O_Si_bridges": 41, "oxygens_on_one_Si": 15, "O_O_bonds": 0}, "HSE06_on_that_structure": {"vacuum_step_hafnia_less_silica_eV": -2.22, "slab_gap_eV": 5.23}, "structure_from_the_learned_potentials": {"cell_angstrom": [10.5, 10.5, 29.0], "elements": "O Si Si Si O O O Si O O O O O O O Si O O Si Si O O Si O O Si O O Si O Si O Si O Si O O O Si O O O O O Si Si O O O Si O O O O Si O O Si O O O O O Si O Si O Si Si Si O O O O Hf O O O Hf Hf O Hf O Hf Hf O O Hf O O O O Hf O O O O Hf Hf O O O Hf O O Hf O O O O Hf O Hf Hf O O Hf Hf Hf O O O O O O O O O Hf O O Hf Hf Hf Hf O O O O Hf O O O O Ga O Ga O O O Ga Y O O O O O O Y O Ga Ga Ga O", "tags": "00010101100101010011101101110001011110000001000010010101011110101100010112121211111222221212111212222222112122211212121121221211112122121122211111111111111111111111", "positions_angstrom": [[7.743, 0.365, 5.758], [9.655, 6.299, 8.376], [7.18, 1.645, 6.633], [8.987, 7.349, 11.371], [1.966, 5.513, 5.96], [2.751, 3.966, 9.934], [10.245, 7.582, 7.591], [2.218, 9.17, 10.483], [3.337, 10.043, 11.388], [6.762, 8.245, 5.563], [7.498, 1.3, 8.211], [9.376, 0.964, 10.576], [8.402, 5.485, 7.726], [4.955, 9.08, 14.284], [0.429, 5.288, 8.298], [1.064, 2.406, 16.163], [3.124, 0.401, 6.984], [3.268, 7.054, 7.722], [1.567, 8.017, 14.685], [2.769, 4.259, 11.556], [7.671, 6.904, 12.166], [9.973, 4.476, 6.006], [3.927, 6.963, 11.19], [4.64, 8.028, 12.21], [5.882, 6.712, 7.55], [0.468, 5.765, 13.032], [9.003, 8.98, 11.528], [7.096, 10.17, 10.32], [1.796, 0.036, 7.854], [5.55, 1.588, 6.433], [4.544, 6.226, 8.308], [0.806, 9.851, 10.805], [3.195, 3.532, 8.4], [9.132, 6.824, 9.817], [7.5, 1.285, 14.06], [3.482, 3.036, 12.36], [5.449, 7.425, 16.299], [1.057, 1.199, 8.748], [6.973, 10.341, 8.76], [4.412, 6.795, 5.424], [4.245, 4.676, 7.926], [9.366, 8.758, 5.572], [4.045, 2.17, 8.509], [3.719, 5.546, 11.903], [7.913, 9.271, 6.152], [8.308, 4.665, 6.328], [7.144, 5.593, 5.525], [2.264, 9.379, 8.899], [1.391, 6.496, 14.158], [2.872, 6.86, 6.144], [5.365, 10.351, 8.402], [4.767, 6.648, 9.846], [7.734, 9.245, 7.801], [2.488, 7.625, 10.799], [6.051, 6.814, 5.939], [1.29, 1.821, 11.325], [7.751, 3.126, 6.302], [8.355, 10.414, 11.31], [1.742, 0.95, 16.172], [2.584, 7.903, 15.986], [7.941, 7.918, 15.629], [1.903, 3.441, 7.388], [10.39, 6.893, 12.04], [0.908, 4.65, 6.865], [1.32, 4.664, 12.181], [3.833, 9.392, 13.064], [0.64, 10.018, 6.883], [0.274, 8.526, 6.392], [4.538, 0.976, 7.551], [0.482, 0.884, 10.307], [1.712, 7.989, 5.754], [7.668, 0.486, 12.662], [6.117, 2.004, 18.033], [2.315, 5.705, 21.755], [10.06, 2.22, 19.392], [10.288, 2.21, 21.548], [4.159, 0.165, 16.526], [2.316, 9.206, 21.758], [4.714, 2.167, 19.495], [4.959, 5.71, 19.468], [6.196, 7.436, 19.891], [10.142, 5.738, 19.45], [8.883, 9.532, 17.571], [3.782, 9.204, 23.155], [6.446, 0.462, 22.053], [7.561, 2.213, 21.756], [5.033, 5.711, 21.571], [6.446, 7.459, 22.054], [8.187, 0.384, 15.216], [5.076, 0.458, 23.528], [0.211, 8.802, 15.04], [7.892, 3.962, 23.572], [10.142, 9.24, 19.3], [6.008, 1.813, 14.546], [0.932, 3.925, 19.889], [7.558, 9.211, 21.758], [3.695, 4.05, 19.656], [3.781, 2.204, 23.155], [9.038, 2.21, 23.136], [10.331, 7.46, 23.503], [7.89, 0.462, 23.571], [10.287, 5.709, 21.548], [3.78, 5.705, 23.153], [5.033, 9.21, 21.572], [0.875, 7.495, 19.894], [2.541, 0.196, 17.949], [2.633, 7.454, 23.572], [8.92, 0.385, 19.774], [2.634, 3.955, 23.571], [5.077, 7.456, 23.529], [1.202, 0.455, 22.036], [8.614, 2.085, 17.932], [2.264, 7.388, 18.192], [1.202, 3.955, 22.034], [0.92, 0.576, 19.618], [2.633, 0.454, 23.576], [7.294, 3.703, 17.968], [9.038, 5.709, 23.136], [2.301, 4.036, 18.158], [6.197, 3.922, 19.847], [10.332, 3.956, 23.504], [6.448, 5.698, 17.865], [10.329, 0.459, 23.504], [5.077, 3.958, 23.53], [3.617, 7.267, 19.734], [5.034, 2.212, 21.572], [6.209, 0.392, 19.979], [6.309, 9.284, 17.972], [4.924, 9.098, 19.528], [3.73, 0.323, 19.65], [2.316, 2.203, 21.758], [7.316, 7.628, 17.518], [1.201, 7.456, 22.034], [9.037, 9.209, 23.136], [7.485, 0.46, 18.365], [7.56, 5.71, 21.757], [3.642, 8.897, 17.971], [8.883, 4.208, 19.187], [7.892, 7.459, 23.57], [6.446, 3.96, 22.054], [10.287, 9.209, 21.548], [5.239, 3.728, 16.321], [3.23, 2.183, 18.072], [9.703, 5.166, 13.804], [9.142, 9.369, 15.67], [10.443, 2.477, 15.069], [2.847, 1.358, 12.099], [8.95, 7.28, 18.832], [5.826, 5.405, 14.492], [2.268, 3.516, 16.036], [5.046, 5.592, 16.291], [6.464, 7.381, 13.841], [0.613, 2.747, 17.711], [2.394, 8.784, 13.521], [3.621, 0.541, 13.539], [1.116, 9.119, 17.956], [7.966, 4.121, 16.069], [7.993, 2.85, 13.785], [3.947, 1.921, 15.412], [3.646, 5.692, 17.646], [9.275, 3.77, 14.765], [4.289, 8.883, 16.044], [6.502, 3.704, 14.849], [1.012, 5.725, 17.954]]}, "structure_after_r2SCAN": {"cell_angstrom": [10.5, 10.5, 29.0], "elements": "O Si Si Si O O O Si O O O O O O O Si O O Si Si O O Si O O Si O O Si O Si O Si O Si O O O Si O O O O O Si Si O O O Si O O O O Si O O Si O O O O O Si O Si O Si Si Si O O O O Hf O O O Hf Hf O Hf O Hf Hf O O Hf O O O O Hf O O O O Hf Hf O O O Hf O O Hf O O O O Hf O Hf Hf O O Hf Hf Hf O O O O O O O O O Hf O O Hf Hf Hf Hf O O O O Hf O O O O Ga O Ga O O O Ga Y O O O O O O Y O Ga Ga Ga O", "tags": "00010101100101010011101101110001011110000001000010010101011110101100010112121211111222221212111212222222112122211212121121221211112122121122211111111111111111111111", "positions_angstrom": [[7.743, 0.365, 5.758], [9.655, 6.299, 8.376], [7.18, 1.645, 6.633], [9.116, 7.228, 11.369], [1.966, 5.513, 5.96], [2.762, 3.956, 9.919], [10.245, 7.582, 7.591], [2.312, 9.129, 10.476], [3.484, 9.951, 11.351], [6.762, 8.245, 5.563], [7.498, 1.3, 8.211], [9.476, 0.894, 10.625], [8.402, 5.485, 7.726], [5.18, 8.901, 14.234], [0.429, 5.288, 8.298], [1.352, 2.073, 16.045], [3.124, 0.401, 6.984], [3.268, 7.054, 7.722], [1.813, 7.801, 14.621], [2.864, 4.146, 11.536], [7.827, 6.765, 12.181], [9.973, 4.476, 6.006], [3.975, 6.88, 11.179], [4.776, 7.918, 12.152], [5.882, 6.712, 7.55], [0.6, 5.603, 12.999], [9.139, 8.849, 11.41], [7.172, 10.136, 10.311], [1.796, 0.036, 7.854], [5.55, 1.588, 6.433], [4.544, 6.226, 8.308], [0.927, 9.825, 10.871], [3.195, 3.532, 8.4], [9.17, 6.728, 9.83], [7.752, 1.012, 14.053], [3.67, 2.934, 12.255], [5.706, 7.11, 16.2], [1.057, 1.199, 8.748], [6.973, 10.341, 8.76], [4.412, 6.795, 5.424], [4.245, 4.676, 7.926], [9.366, 8.758, 5.572], [4.045, 2.17, 8.509], [3.748, 5.478, 11.91], [7.913, 9.271, 6.152], [8.308, 4.665, 6.328], [7.144, 5.593, 5.525], [2.264, 9.379, 8.899], [1.611, 6.305, 14.056], [2.872, 6.86, 6.144], [5.365, 10.351, 8.402], [4.812, 6.575, 9.844], [7.734, 9.245, 7.801], [2.558, 7.576, 10.779], [6.051, 6.814, 5.939], [1.454, 1.748, 11.344], [7.751, 3.126, 6.302], [8.47, 10.278, 11.265], [2.018, 0.613, 16.093], [2.849, 7.604, 15.897], [8.18, 7.609, 15.531], [1.903, 3.441, 7.388], [10.51, 6.747, 12.033], [0.908, 4.65, 6.865], [1.4, 4.466, 12.167], [4.041, 9.266, 13.03], [0.64, 10.018, 6.883], [0.274, 8.526, 6.392], [4.538, 0.976, 7.551], [0.584, 0.85, 10.342], [1.712, 7.989, 5.754], [7.82, 0.179, 12.687], [6.418, 1.632, 17.902], [2.649, 5.329, 21.63], [10.369, 1.864, 19.274], [10.622, 1.834, 21.424], [4.444, -0.163, 16.49], [2.65, 8.83, 21.633], [5.031, 1.807, 19.37], [5.273, 5.352, 19.352], [6.522, 7.08, 19.767], [10.452, 5.371, 19.331], [9.171, 9.16, 17.479], [4.115, 8.828, 23.03], [6.78, 0.085, 21.929], [7.895, 1.836, 21.631], [5.367, 5.334, 21.446], [6.78, 7.083, 21.929], [8.427, 0.114, 15.227], [5.41, 0.082, 23.403], [0.453, 8.554, 14.993], [8.226, 3.585, 23.447], [10.435, 8.86, 19.186], [6.285, 1.557, 14.54], [1.258, 3.559, 19.773], [7.892, 8.835, 21.634], [4.017, 3.693, 19.535], [4.115, 1.828, 23.031], [9.372, 1.833, 23.011], [10.664, 7.084, 23.378], [8.224, 0.086, 23.446], [10.62, 5.332, 21.424], [4.114, 5.328, 23.028], [5.367, 8.834, 21.447], [1.198, 7.116, 19.782], [2.811, -0.15, 17.867], [2.967, 7.078, 23.447], [9.241, 0.02, 19.66], [2.967, 3.578, 23.446], [5.41, 7.08, 23.404], [1.535, 0.078, 21.912], [8.917, 1.734, 17.837], [2.562, 7.027, 18.087], [1.535, 3.578, 21.909], [1.244, 0.23, 19.503], [2.967, 0.078, 23.452], [7.594, 3.341, 17.851], [9.372, 5.332, 23.011], [2.604, 3.685, 18.05], [6.518, 3.556, 19.726], [10.666, 3.58, 23.379], [6.756, 5.369, 17.76], [10.663, 0.083, 23.379], [5.41, 3.582, 23.405], [3.941, 6.903, 19.628], [5.368, 1.835, 21.448], [6.532, 0.032, 19.861], [6.606, 8.93, 17.866], [5.23, 8.746, 19.411], [4.045, -0.026, 19.545], [2.65, 1.827, 21.633], [7.616, 7.278, 17.429], [1.534, 7.079, 21.909], [9.371, 8.833, 23.011], [7.799, 0.103, 18.246], [7.894, 5.334, 21.632], [3.915, 8.549, 17.893], [9.198, 3.85, 19.074], [8.225, 7.083, 23.446], [6.78, 3.584, 21.93], [10.62, 8.833, 21.424], [5.574, 3.432, 16.302], [3.544, 1.838, 17.956], [9.874, 4.998, 13.832], [9.364, 9.059, 15.576], [10.755, 2.185, 14.924], [3.042, 1.25, 12.066], [9.271, 6.927, 18.727], [6.076, 5.098, 14.417], [2.568, 3.18, 15.939], [5.322, 5.275, 16.202], [6.602, 7.137, 13.809], [0.902, 2.41, 17.592], [2.609, 8.658, 13.509], [3.872, 0.414, 13.492], [1.401, 8.76, 17.863], [8.28, 3.803, 15.984], [8.278, 2.552, 13.708], [4.262, 1.631, 15.441], [3.932, 5.354, 17.542], [9.578, 3.482, 14.654], [4.551, 8.575, 15.971], [6.795, 3.431, 14.774], [1.308, 5.364, 17.838]]}, "run_times": ["melt and quench of 2 cells with the learned potential PET-MAD, 64 runs (164 atoms): 2,656 to 9,174 s each on 4 vCPUs (AMD EPYC, Intel Xeon).", "r²SCAN relaxation, 128 runs (164 atoms): 116 to 869 s each on 16 vCPUs (AMD EPYC, Intel Xeon).", "HSE06 single point, 4 runs (164 atoms): 796 to 1,583 s each on 16 vCPUs (Intel Xeon)."]}